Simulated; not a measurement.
{"formula": "BaCO3", "space_group": "Pnma", "property": "point defect", "of": {"defect": "interstitial H"}, "method": {"name": "HSE06 supercell at one k-point, with the atoms held where r²SCAN left them after a search in PBEsol, and corrected for its size", "program": "VASP 6.6.1, with our DFT code for the band gap and the permittivities, and pydefect 0.10.1 for the correction", "known_error": "Hydrogen's levels were 0.09 eV from measured ones on average in eight semiconductors, though in wide gaps it came out deep where a shallow state is also seen."}, "notes": ["Charges from +1 to −1 were calculated, in a supercell of 80 atoms whose images lie 11.0 Å apart. There, at one mean-value k-point, away from Γ, VASP relaxed twelve defect structures with PBEsol, and then, with r²SCAN, the best at each charge that the defect held. A relaxation stops, often at its first step in the second functional, once it is predicted to gain under 4 meV more in the first or 8 meV in the second, and that gain is counted. One that runs out of steps may have up to 50 meV left. The size correction (after Kumagai and Oba) uses a static permittivity of 6.9 to 7.8 by axis.", "Only its likeliest places were calculated, so a lower one may have been missed. Only the nearest neighbours are listed, so longer bonds may be left out.", "The remaining notes are on the crystal's structure and ground state.", "The gap in r²SCAN is typically 20 to 30% too narrow, by our tests."], "caution": "Some of these results are doubtful; see the notes after them.", "values": {"host_band_gap_eV": 6.27, "stable_charges": [1, -1], "transition_levels": [{"charges": "+1/-1", "above_valence_band_eV": 3.56, "below_conduction_band_eV": 2.71}]}, "structure": {"cell": {"a": 6.396, "b": 5.332, "c": 8.948}, "sites": [["Ba", "4c", 0.2458, 0.25, 0.0838], ["C", "4c", 0.0823, 0.25, 0.7441], ["O", "4c", 0.0892, 0.25, 0.6001], ["O", "8d", 0.0825, 0.0406, 0.8163]], "relaxed_in": "r²SCAN", "starting_structure": "a measured one from the Crystallography Open Database"}, "ground_state": {"method": "r²SCAN", "program": "our DFT code", "energy_above_hull_meV_per_atom": 0, "magnetic_order": "none"}, "notes_on_the_results": {"notes": ["VASP then ran HSE06 on three of the defect's structures and on the perfect cell, with the atoms held. Those are the states that were stable in r²SCAN or might become so, and the hybrid hasn't tested any other charge. The valence-band top is the perfect cell's highest level, moved by r²SCAN's step from its k-point to the true top, and the gap of 6.3 eV is HSE06's by our DFT code.", "As the Fermi level rises through the gap, the defect's charge goes from +1 to −1. (+1/−1) lies 3.56 eV above the valence-band top and 2.71 eV below the conduction-band bottom. It takes more than one electron at once (negative U), and there the charge 0 lies 1.53 eV higher.", "Counting from the valence-band top, the study from r²SCAN's energies, in the same gap, has (+1/−1) at 3.47 eV.", "At a charge of +1, it has 1 O at 1.04 Å. At a charge of −1, it has 1 C at 1.11 Å.", "HSE06 often makes so wide a gap too narrow, by a few tenths of an eV or, in the widest, by over 2 eV, so levels may lie further from one edge or both than is given, and one just inside the true gap may be missed."]}, "run_times": {"this_property": ["Our DFT code, r²SCAN single point (20 atoms, 36 k-points): 11 s on 4 vCPUs (AMD EPYC).", "Our DFT code, HSE06 single point (20 atoms, 24 k-points): 39 s on 16 vCPUs (AMD EPYC).", "Our DFT code, r²SCAN single point with band energies (20 atoms, 90 k-points, bands at 4 k-points): 13 s on 4 vCPUs (AMD EPYC).", "Our DFT code, r²SCAN DFPT Γ-point phonons, permittivity and Born charges with their ground state (20 atoms, 36 k-points, further k-points of its own for the field's response): 31 s on 16 vCPUs (AMD EPYC).", "pydefect, finite-size charge corrections, 16 runs: 2 to 4 s each on 4 vCPUs, summing to 39 s.", "Its runs, timed or not, include those on the perfect crystal, and the semilocal search for the defect's structures."]}}